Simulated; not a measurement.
{"material": "amorphous SiO₂/largely crystalline HfO₂ with an oxide layer of 75% Ga and 25% Mo", "family": "dipole layers between amorphous silica and largely crystalline hafnia", "design": {"dopant": "Mo", "codopant": "Ga", "share": 75}, "added_cations_1e14_per_cm2": {"Ga": 5.44, "Mo": 1.81}, "method": "Learned potentials made this structure. NEP89 quenched the two films, and PET-MAD relaxed them, and then, with every mass set to 25 u, melted the middle of the stack at 5000 K, held it at 3200 K for 4.5 ps, cooled it to 1400 K in 9 ps and then to 100 K, and relaxed it. r²SCAN at 500 eV (PAW, Γ point, dipole correction) then relaxed it for up to 12 steps, towards 0.12 eV/Å. Atoms tagged 0 stayed where the potentials put them, and those tagged 2 moved as one body. The undoped stacks' and crystalline oxides' values were calculated beforehand in the DFT code, with the same PAW files. A threshold shift is the vacuum step of a blank, which is the same stack with a layer of HfO₂, less this stack's.", "check_against_measurements": "This method missed its check: for six elements, differences between mean shifts were 0.32 V off, where 0.25 was allowed and predicting no change gives 0.44. That supports a large change's direction, and not its size. The other quantities are unchecked. No measured shift was compared for Ga. No measured shift was compared for Mo.", "limits": "There is no silicon channel, gate metal or fixed charge, and the layer was put at the interface by hand. The potentials have no explicit long-range electrostatics. PET-MAD's energies favour large dipoles more than r²SCAN's do, so it probably exaggerates differences between layers. The slab's free faces can set its gap. The melt's height is fixed by an assumed volume for each oxide, which the added thickness mostly repeats.", "note": "This is one small glass. Its step scatters from glass to glass by 0.6 to 1.2 V, depending on the layer, so only the mean of many is a prediction. A state's shares are as the DFT code divides it among the atoms, and another division would give other shares.", "zero_of_the_shifts": "The blank only adds HfO₂ to HfO₂, which should shift nothing, yet its vacuum step lies 0.26 ± 0.05 V from that of the stack with no layer, for an unknown cause. So the zero of these shifts is unsure by about that much, and those from the blank were mostly more negative than the measured ones.", "threshold_shift_of_all_cells_V": {"mean": 0.204, "standard_error": 0.068, "cells": 126, "mean_from_the_stack_with_no_layer": 0.467}, "r2SCAN": {"vacuum_step_hafnia_less_silica_eV": -1.743, "slab_gap_eV": 3.183, "highest_filled_state_shares": {"O": 0.95, "Si": 0.0, "Hf": 0.04, "Ga": 0.01, "Mo": 0.0}, "lowest_empty_state_shares": {"O": 0.4, "Si": 0.01, "Hf": 0.01, "Ga": 0.04, "Mo": 0.53}, "threshold_shift_V": 0.777, "largest_force_left_eV_per_angstrom": 0.87, "dopants": {"Ga": {"effective_coordination_number": 4.49, "oxygen_bond_angstrom": 1.913, "share_of_its_oxygens_on_Si": 0.46, "share_of_its_oxygens_on_Hf": 0.46}, "Mo": {"effective_coordination_number": 3.89, "oxygen_bond_angstrom": 1.766, "share_of_its_oxygens_on_Si": 0.25, "share_of_its_oxygens_on_Hf": 0.25}}, "Si_O_Si_bridges": 41, "oxygens_on_one_Si": 14, "O_O_bonds": 0}, "HSE06_on_that_structure": {"vacuum_step_hafnia_less_silica_eV": -1.851, "slab_gap_eV": 4.281}, "structure_from_the_learned_potentials": {"cell_angstrom": [10.5, 10.5, 29.0], "elements": "O Si Si Si O O O Si O O O O O O O Si O O Si Si O O Si O O Si O O Si O Si O Si O Si O O O Si O O O O O Si Si O O O Si O O O O Si O O Si O O O O O Si O Si O Si Si Si O O O O Hf O O O Hf Hf O Hf O Hf Hf O O Hf O O O O Hf O O O O Hf Hf O O O Hf O O Hf O O O O Hf O Hf Hf O O Hf Hf Hf O O O O O O O O O Hf O O Hf Hf Hf Hf O O O O Hf O O O O O Ga O Ga O O O Ga O Ga Ga O O O Mo O O O Ga Mo O O O", "tags": "00010101100101010011101101110001011110000001000010010101011110101100010112121211111222221212111212222222112122211212121121221211112122121122211111111111111111111111111", "positions_angstrom": [[7.743, 0.365, 5.503], [9.655, 6.299, 8.121], [7.18, 1.645, 6.378], [8.434, 6.616, 11.044], [1.966, 5.513, 5.705], [2.709, 3.988, 9.642], [10.245, 7.582, 7.336], [2.307, 9.335, 10.276], [1.122, 8.274, 10.753], [6.762, 8.245, 5.308], [7.498, 1.3, 7.956], [9.975, 10.219, 10.3], [8.402, 5.485, 7.471], [1.871, 0.331, 10.794], [0.429, 5.288, 8.043], [9.551, 10.243, 13.717], [3.124, 0.401, 6.729], [3.268, 7.054, 7.467], [2.595, 2.771, 16.517], [2.922, 4.118, 11.261], [6.948, 6.02, 11.198], [9.973, 4.476, 5.751], [5.497, 5.299, 10.767], [5.913, 8.836, 12.62], [5.882, 6.712, 7.296], [0.027, 4.712, 12.556], [8.715, 8.213, 11.197], [7.096, 9.983, 10.034], [1.796, 0.036, 7.599], [5.55, 1.588, 6.178], [4.544, 6.226, 8.054], [10.346, 8.988, 12.896], [3.195, 3.532, 8.146], [9.109, 6.442, 9.597], [9.268, 2.092, 11.902], [9.996, 1.089, 12.977], [9.399, 3.58, 12.5], [1.057, 1.199, 8.494], [6.973, 10.341, 8.505], [4.412, 6.795, 5.169], [4.245, 4.676, 7.671], [9.366, 8.758, 5.317], [4.045, 2.17, 8.254], [4.094, 5.234, 11.661], [7.913, 9.271, 5.897], [8.308, 4.665, 6.074], [7.144, 5.593, 5.27], [2.264, 9.379, 8.645], [3.417, 2.713, 11.846], [2.872, 6.86, 5.889], [5.365, 10.351, 8.147], [4.955, 6.297, 9.596], [7.734, 9.245, 7.546], [3.711, 9.037, 11.013], [6.051, 6.814, 5.684], [10.292, 2.203, 10.616], [7.751, 3.126, 6.048], [10.185, 8.894, 11.209], [1.37, 3.745, 16.136], [3.536, 9.468, 13.635], [0.104, 5.261, 14.079], [1.903, 3.441, 7.134], [9.745, 6.063, 11.961], [0.908, 4.65, 6.611], [1.457, 4.511, 11.889], [4.516, 9.617, 12.31], [0.64, 10.018, 6.628], [0.274, 8.526, 6.137], [4.538, 0.976, 7.296], [0.563, 0.937, 10.02], [1.712, 7.989, 5.499], [7.954, 9.956, 13.501], [0.024, 7.28, 15.433], [2.203, 5.894, 22.01], [9.918, 2.506, 19.623], [10.176, 2.399, 21.803], [8.783, 0.707, 20.048], [2.204, 9.395, 22.013], [4.694, 2.568, 19.67], [7.315, 7.788, 18.276], [6.035, 2.359, 18.164], [5.033, 5.783, 19.735], [2.933, 6.663, 14.071], [3.67, 9.394, 23.41], [6.334, 0.651, 22.308], [7.449, 2.402, 22.011], [4.921, 5.9, 21.826], [6.334, 7.648, 22.309], [6.187, 4.098, 20.112], [4.964, 0.648, 23.783], [7.686, 8.344, 16.122], [7.78, 4.151, 23.827], [9.899, 9.414, 19.772], [0.814, 2.106, 18.385], [0.83, 4.265, 20.118], [7.446, 9.4, 22.013], [5.849, 3.734, 10.524], [3.669, 2.393, 23.41], [8.926, 2.399, 23.391], [10.219, 7.649, 23.758], [7.778, 0.652, 23.826], [10.175, 5.898, 21.803], [3.668, 5.894, 23.408], [4.921, 9.399, 21.827], [9.214, 6.948, 17.779], [1.93, 0.409, 18.394], [2.521, 7.643, 23.826], [6.064, 9.518, 18.231], [2.522, 4.144, 23.826], [4.965, 7.645, 23.783], [1.09, 0.644, 22.291], [8.896, 4.49, 16.59], [9.935, 6.096, 19.594], [1.09, 4.144, 22.288], [3.667, 4.218, 20.191], [2.521, 0.643, 23.831], [0.081, 5.249, 16.194], [8.926, 5.898, 23.391], [7.45, 3.992, 17.892], [3.339, 6.291, 18.787], [10.22, 4.146, 23.759], [8.58, 7.705, 19.992], [10.217, 0.648, 23.759], [4.965, 4.147, 23.784], [5.787, 7.7, 20.069], [4.922, 2.401, 21.827], [6.04, 0.723, 20.21], [5.267, 7.799, 15.12], [4.742, 9.578, 19.729], [3.043, 9.062, 18.895], [2.204, 2.392, 22.012], [9.648, 8.702, 16.549], [1.089, 7.645, 22.288], [8.925, 9.398, 23.391], [7.331, 0.731, 18.609], [7.448, 5.899, 22.011], [0.819, 7.646, 20.068], [8.547, 2.239, 18.062], [7.78, 7.648, 23.825], [6.334, 4.15, 22.309], [10.175, 9.398, 21.803], [2.672, 8.049, 16.436], [0.86, 0.368, 20.194], [0.626, 9.232, 17.986], [5.221, 0.594, 11.984], [9.744, 7.01, 13.778], [2.472, 1.165, 16.624], [5.217, 2.479, 11.713], [5.891, 3.067, 13.375], [0.986, 5.872, 18.02], [9.959, 10.152, 15.244], [6.952, 8.337, 14.304], [8.59, 9.608, 18.144], [2.04, 7.604, 18.355], [2.285, 4.629, 18.961], [3.597, 0.883, 19.479], [3.732, 3.0, 15.327], [6.479, 5.919, 18.207], [5.532, 2.77, 15.083], [8.868, 4.372, 19.409], [6.363, 3.979, 16.057], [7.986, 7.042, 13.595], [7.061, 10.369, 11.8], [3.527, 8.015, 14.875], [7.768, 1.609, 11.677], [3.259, 3.355, 17.924], [6.054, 1.196, 15.488]]}, "structure_after_r2SCAN": {"cell_angstrom": [10.5, 10.5, 29.0], "elements": "O Si Si Si O O O Si O O O O O O O Si O O Si Si O O Si O O Si O O Si O Si O Si O Si O O O Si O O O O O Si Si O O O Si O O O O Si O O Si O O O O O Si O Si O Si Si Si O O O O Hf O O O Hf Hf O Hf O Hf Hf O O Hf O O O O Hf O O O O Hf Hf O O O Hf O O Hf O O O O Hf O Hf Hf O O Hf Hf Hf O O O O O O O O O Hf O O Hf Hf Hf Hf O O O O Hf O O O O O Ga O Ga O O O Ga O Ga Ga O O O Mo O O O Ga Mo O O O", "tags": "00010101100101010011101101110001011110000001000010010101011110101100010112121211111222221212111212222222112122211212121121221211112122121122211111111111111111111111111", "positions_angstrom": [[7.743, 0.365, 5.503], [9.655, 6.299, 8.121], [7.18, 1.645, 6.378], [8.414, 6.82, 10.999], [1.966, 5.513, 5.705], [2.778, 3.994, 9.686], [10.245, 7.582, 7.336], [2.337, 9.454, 10.28], [1.131, 8.438, 10.801], [6.762, 8.245, 5.308], [7.498, 1.3, 7.956], [9.992, 10.424, 10.341], [8.402, 5.485, 7.471], [1.927, 0.47, 10.774], [0.429, 5.288, 8.043], [9.628, 10.587, 13.637], [3.124, 0.401, 6.729], [3.268, 7.054, 7.467], [3.032, 3.525, 16.544], [2.918, 4.336, 11.295], [6.913, 6.302, 11.24], [9.973, 4.476, 5.751], [5.488, 5.514, 10.847], [5.954, 9.171, 12.665], [5.882, 6.712, 7.296], [0.044, 5.039, 12.554], [8.73, 8.402, 11.13], [7.102, 10.067, 10.048], [1.796, 0.036, 7.599], [5.55, 1.588, 6.178], [4.544, 6.226, 8.054], [10.316, 9.233, 12.884], [3.195, 3.532, 8.146], [9.094, 6.499, 9.587], [9.369, 2.375, 11.808], [10.129, 1.36, 12.833], [9.493, 3.833, 12.493], [1.057, 1.199, 8.494], [6.973, 10.341, 8.505], [4.412, 6.795, 5.169], [4.245, 4.676, 7.671], [9.366, 8.758, 5.317], [4.045, 2.17, 8.254], [4.049, 5.505, 11.676], [7.913, 9.271, 5.897], [8.308, 4.665, 6.074], [7.144, 5.593, 5.27], [2.264, 9.379, 8.645], [3.409, 3.034, 12.112], [2.872, 6.86, 5.889], [5.365, 10.351, 8.147], [4.956, 6.375, 9.58], [7.734, 9.245, 7.546], [3.76, 9.195, 11.01], [6.051, 6.814, 5.684], [10.4, 2.443, 10.528], [7.751, 3.126, 6.048], [10.192, 9.08, 11.211], [1.931, 4.505, 15.929], [3.535, 9.836, 13.565], [0.188, 5.687, 14.042], [1.903, 3.441, 7.134], [9.645, 6.318, 12.004], [0.908, 4.65, 6.611], [1.442, 4.837, 11.816], [4.557, 9.892, 12.258], [0.64, 10.018, 6.628], [0.274, 8.526, 6.137], [4.538, 0.976, 7.296], [0.608, 1.094, 10.03], [1.712, 7.989, 5.499], [8.015, 10.348, 13.472], [0.126, 7.839, 15.393], [2.396, 6.835, 21.979], [10.124, 3.33, 19.584], [10.37, 3.34, 21.772], [8.927, 1.578, 19.925], [2.397, 10.336, 21.982], [4.905, 3.494, 19.638], [7.467, 8.688, 18.295], [6.205, 3.409, 18.063], [5.239, 6.693, 19.716], [3.132, 7.052, 14.47], [3.863, 10.334, 23.379], [6.527, 1.591, 22.277], [7.642, 3.342, 21.98], [5.115, 6.84, 21.795], [6.527, 8.589, 22.278], [6.378, 5.024, 20.12], [5.158, 1.588, 23.752], [7.865, 9.018, 16.154], [7.973, 5.091, 23.796], [10.002, 10.329, 19.734], [0.998, 3.015, 18.288], [1.038, 5.173, 20.098], [7.64, 10.341, 21.982], [5.882, 3.947, 10.776], [3.863, 3.334, 23.379], [9.12, 3.339, 23.36], [10.412, 8.59, 23.727], [7.972, 1.592, 23.795], [10.368, 6.838, 21.772], [3.862, 6.834, 23.377], [5.114, 10.34, 21.796], [9.371, 7.8, 17.882], [2.098, 1.287, 18.417], [2.715, 8.584, 23.796], [6.2, 10.388, 18.189], [2.715, 5.084, 23.795], [5.158, 8.586, 23.752], [1.283, 1.584, 22.26], [9.36, 5.334, 16.705], [10.146, 6.954, 19.596], [1.283, 5.084, 22.257], [3.874, 5.14, 20.21], [2.714, 1.584, 23.8], [0.542, 5.907, 16.125], [9.12, 6.838, 23.36], [7.766, 4.942, 17.872], [3.546, 7.186, 18.76], [10.413, 5.086, 23.728], [8.77, 8.648, 20.03], [10.41, 1.589, 23.728], [5.158, 5.088, 23.753], [5.982, 8.614, 20.041], [5.116, 3.341, 21.796], [6.245, 1.677, 20.101], [5.352, 8.552, 15.311], [4.932, 10.525, 19.706], [3.232, 9.968, 18.888], [2.398, 3.333, 21.981], [9.856, 9.345, 16.569], [1.282, 8.585, 22.257], [9.119, 10.339, 23.36], [7.471, 1.636, 18.386], [7.642, 6.84, 21.98], [1.041, 8.521, 20.034], [8.742, 3.152, 18.034], [7.973, 8.589, 23.794], [6.527, 5.09, 22.278], [10.368, 10.339, 21.772], [2.68, 8.887, 16.467], [0.982, 1.367, 20.166], [0.771, 10.125, 17.989], [5.228, 0.866, 11.876], [9.698, 7.358, 13.845], [2.772, 1.94, 16.668], [5.196, 2.744, 11.97], [6.177, 2.946, 13.626], [1.204, 6.697, 17.976], [10.117, 10.651, 15.132], [7.044, 8.833, 14.408], [8.744, 10.455, 18.045], [2.225, 8.491, 18.419], [2.507, 5.516, 18.969], [3.769, 1.799, 19.501], [4.432, 3.556, 15.635], [6.667, 6.789, 18.164], [6.182, 3.158, 15.387], [9.062, 5.242, 19.458], [7.056, 4.609, 15.816], [7.944, 7.406, 13.794], [7.101, 10.676, 11.744], [3.61, 8.593, 14.987], [7.883, 1.867, 11.556], [3.489, 4.193, 17.989], [6.91, 1.741, 16.1]]}, "run_times": ["melt and quench of 2 cells with the learned potential PET-MAD, 64 runs (167 atoms): 2,276 to 6,122 s each on 4 vCPUs (AMD EPYC, Intel Xeon).", "r²SCAN relaxation, 128 runs (167 atoms): 87 to 890 s each on 16 vCPUs (AMD EPYC, Intel Xeon).", "HSE06 single point, 4 runs (167 atoms): 673 to 1,024 s each on 16 vCPUs (AMD EPYC, Intel Xeon)."]}